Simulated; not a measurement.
{"series": "Ions by the loss of X from Hf(NH2)2X, in the gas", "what_changes": "the ligand X", "about": "These values are gathered from the members' own records, and the series may have further members that aren't given here. A pair of members is compared in the methods that have both. The methods disagree on it if two put it in opposite orders, each by more than any stated margin, and it's otherwise too close to tell if one is within that margin. Signs are counted likewise. A percentage is null where the mean size is within the margin. Agreement between methods doesn't show that they're right.", "quantities": [{"quantity": "the threshold at 0 K of dissociative attachment, with the electron on what is lost, in eV", "methods_and_checks": ["A threshold is the least energy that an electron has to bring for the parts at rest, with no barrier or resonance calculated, and a negative one means that the step gives out energy. Single points in PySCF, in a triple-zeta basis with diffuse functions (quadruple zeta for CCSD(T)), on ωB97X-D3(BJ) structures, with a shared spin–orbit shift and, unless the value is vertical, zero-point energy. A member may never have been made. Each ion has the lowest form that any start reached. Other isomers weren't searched for, and may lie lower. Thresholds of attachment aren't checked against measurements."], "members": [{"member": "e⁻ + HfCp(NH2)2 → Hf(NH2)2 + Cp⁻ (X = Cp)", "ωB97M-V": 2.45, "PBE0-D3(BJ)": 2.63, "r²SCAN-D4": 2.9, "B2GP-PLYP-D3(BJ)": 2.57, "CCSD(T)": 2.39}, {"member": "e⁻ + HfCl(NH2)2 → Hf(NH2)2 + Cl⁻ (X = Cl)", "ωB97M-V": 1.57, "PBE0-D3(BJ)": 1.81, "r²SCAN-D4": 2.14, "B2GP-PLYP-D3(BJ)": 1.7, "CCSD(T)": 1.54}, {"member": "e⁻ + Hf(NH2)3 → Hf(NH2)2 + NH2⁻ (X = NH2, amido)", "ωB97M-V": 3.58, "PBE0-D3(BJ)": 3.85, "r²SCAN-D4": 4.13, "B2GP-PLYP-D3(BJ)": 3.66, "CCSD(T)": 3.46}, {"member": "e⁻ + Hf(NH2)2(NMe2) → Hf(NH2)2 + NMe2⁻ (X = NMe2, dimethylamido)", "ωB97M-V": 3.23, "PBE0-D3(BJ)": 3.46, "r²SCAN-D4": 3.71, "B2GP-PLYP-D3(BJ)": 3.4, "CCSD(T)": 3.22}], "agreement": {"margin": 0.05, "all methods": {"on_each_member's_sign": {"agree": 4, "disagree": 0}, "on_each_pair's_order": {"agree": 6, "disagree": 0}}, "PBE0-D3(BJ) against ωB97M-V": {"on_each_member's_sign": {"agree": 4, "disagree": 0}, "on_each_pair's_order": {"agree": 6, "disagree": 0}, "mean_difference": 0.23, "mean_absolute_difference_as_percent_of_the_mean_size": 8.5, "mean_absolute_difference_in_changes_between_members_as_percent_of_their_mean_size": 4.1}, "r²SCAN-D4 against ωB97M-V": {"on_each_member's_sign": {"agree": 4, "disagree": 0}, "on_each_pair's_order": {"agree": 6, "disagree": 0}, "mean_difference": 0.512, "mean_absolute_difference_as_percent_of_the_mean_size": 18.9, "mean_absolute_difference_in_changes_between_members_as_percent_of_their_mean_size": 6.3}, "B2GP-PLYP-D3(BJ) against ωB97M-V": {"on_each_member's_sign": {"agree": 4, "disagree": 0}, "on_each_pair's_order": {"agree": 6, "disagree": 0}, "mean_difference": 0.125, "mean_absolute_difference_as_percent_of_the_mean_size": 4.6, "mean_absolute_difference_in_changes_between_members_as_percent_of_their_mean_size": 4.1}, "CCSD(T) against ωB97M-V": {"on_each_member's_sign": {"agree": 4, "disagree": 0}, "on_each_pair's_order": {"agree": 6, "disagree": 0}, "mean_difference": -0.055, "mean_absolute_difference_as_percent_of_the_mean_size": 2.0, "mean_absolute_difference_in_changes_between_members_as_percent_of_their_mean_size": 5.3}}}, {"quantity": "the threshold at 0 K of dissociative ionisation, in eV", "methods_and_checks": ["A threshold is the least energy that an electron has to bring for the parts at rest, with no barrier or resonance calculated, and a negative one means that the step gives out energy. Single points in PySCF, in a triple-zeta basis with diffuse functions (quadruple zeta for CCSD(T)), on ωB97X-D3(BJ) structures, with a shared spin–orbit shift and, unless the value is vertical, zero-point energy. A member may never have been made. Each ion has the lowest form that any start reached. Other isomers weren't searched for, and may lie lower. The check that follows covers only the members that are marked as within it. On 16 measured thresholds of dissociative ionisation (of halomethanes, three hydrides and three carbonyls), ωB97M-V is off by a mean of 0.25 eV (2.1%), which passes the limit of 3% that was set beforehand, as do its trends."], "members": [{"member": "e⁻ + HfCp(NH2)2 → Hf(NH2)2⁺ + Cp + 2 e⁻ (X = Cp)", "ωB97M-V": 10.6, "PBE0-D3(BJ)": 10.46, "r²SCAN-D4": 10.47, "B2GP-PLYP-D3(BJ)": 10.67, "CCSD(T)": 10.67}, {"member": "e⁻ + HfCl(NH2)2 → Hf(NH2)2⁺ + Cl + 2 e⁻ (X = Cl)", "ωB97M-V": 11.51, "PBE0-D3(BJ)": 11.43, "r²SCAN-D4": 11.6, "B2GP-PLYP-D3(BJ)": 11.47, "CCSD(T)": 11.54}, {"member": "e⁻ + Hf(NH2)3 → Hf(NH2)2⁺ + NH2 + 2 e⁻ (X = NH2, amido)", "ωB97M-V": 10.61, "PBE0-D3(BJ)": 10.49, "r²SCAN-D4": 10.54, "B2GP-PLYP-D3(BJ)": 10.56, "CCSD(T)": 10.66}, {"member": "e⁻ + Hf(NH2)2(NMe2) → Hf(NH2)2⁺ + NMe2 + 2 e⁻ (X = NMe2, dimethylamido)", "ωB97M-V": 10.06, "PBE0-D3(BJ)": 9.95, "r²SCAN-D4": 9.99, "B2GP-PLYP-D3(BJ)": 10.12, "CCSD(T)": 10.21}], "agreement": {"margin": 0.05, "all methods": {"on_each_member's_sign": {"agree": 4, "disagree": 0}, "on_each_pair's_order": {"agree": 5, "disagree": 1}}, "PBE0-D3(BJ) against ωB97M-V": {"on_each_member's_sign": {"agree": 4, "disagree": 0}, "on_each_pair's_order": {"agree": 5, "disagree": 0, "too_close_to_tell": 1}, "mean_difference": -0.112, "mean_absolute_difference_as_percent_of_the_mean_size": 1.1, "mean_absolute_difference_in_changes_between_members_as_percent_of_their_mean_size": 4.4}, "r²SCAN-D4 against ωB97M-V": {"on_each_member's_sign": {"agree": 4, "disagree": 0}, "on_each_pair's_order": {"agree": 5, "disagree": 0, "too_close_to_tell": 1}, "mean_difference": -0.045, "mean_absolute_difference_as_percent_of_the_mean_size": 0.8, "mean_absolute_difference_in_changes_between_members_as_percent_of_their_mean_size": 15.1}, "B2GP-PLYP-D3(BJ) against ωB97M-V": {"on_each_member's_sign": {"agree": 4, "disagree": 0}, "on_each_pair's_order": {"agree": 5, "disagree": 0, "too_close_to_tell": 1}, "mean_difference": 0.01, "mean_absolute_difference_as_percent_of_the_mean_size": 0.5, "mean_absolute_difference_in_changes_between_members_as_percent_of_their_mean_size": 10.6}, "CCSD(T) against ωB97M-V": {"on_each_member's_sign": {"agree": 4, "disagree": 0}, "on_each_pair's_order": {"agree": 5, "disagree": 0, "too_close_to_tell": 1}, "mean_difference": 0.075, "mean_absolute_difference_as_percent_of_the_mean_size": 0.7, "mean_absolute_difference_in_changes_between_members_as_percent_of_their_mean_size": 8.7}}}, {"quantity": "the threshold at 0 K of dissociative attachment, with the electron on what remains, in eV", "methods_and_checks": ["A threshold is the least energy that an electron has to bring for the parts at rest, with no barrier or resonance calculated, and a negative one means that the step gives out energy. Single points in PySCF, in a triple-zeta basis with diffuse functions (quadruple zeta for CCSD(T)), on ωB97X-D3(BJ) structures, with a shared spin–orbit shift and, unless the value is vertical, zero-point energy. A member may never have been made. Each ion has the lowest form that any start reached. Other isomers weren't searched for, and may lie lower. Thresholds of attachment aren't checked against measurements."], "members": [{"member": "e⁻ + HfCp(NH2)2 → Hf(NH2)2⁻ + Cp (X = Cp)", "ωB97M-V": 4.19, "PBE0-D3(BJ)": 4.15, "r²SCAN-D4": 4.16, "B2GP-PLYP-D3(BJ)": 4.33, "CCSD(T)": 4.09}, {"member": "e⁻ + HfCl(NH2)2 → Hf(NH2)2⁻ + Cl (X = Cl)", "ωB97M-V": 5.11, "PBE0-D3(BJ)": 5.12, "r²SCAN-D4": 5.29, "B2GP-PLYP-D3(BJ)": 5.13, "CCSD(T)": 4.95}, {"member": "e⁻ + Hf(NH2)3 → Hf(NH2)2⁻ + NH2 (X = NH2, amido)", "ωB97M-V": 4.21, "PBE0-D3(BJ)": 4.18, "r²SCAN-D4": 4.24, "B2GP-PLYP-D3(BJ)": 4.22, "CCSD(T)": 4.07}, {"member": "e⁻ + Hf(NH2)2(NMe2) → Hf(NH2)2⁻ + NMe2 (X = NMe2, dimethylamido)", "ωB97M-V": 3.66, "PBE0-D3(BJ)": 3.64, "r²SCAN-D4": 3.68, "B2GP-PLYP-D3(BJ)": 3.78, "CCSD(T)": 3.62}], "agreement": {"margin": 0.05, "all methods": {"on_each_member's_sign": {"agree": 4, "disagree": 0}, "on_each_pair's_order": {"agree": 5, "disagree": 1}}, "PBE0-D3(BJ) against ωB97M-V": {"on_each_member's_sign": {"agree": 4, "disagree": 0}, "on_each_pair's_order": {"agree": 5, "disagree": 0, "too_close_to_tell": 1}, "mean_difference": -0.02, "mean_absolute_difference_as_percent_of_the_mean_size": 0.6, "mean_absolute_difference_in_changes_between_members_as_percent_of_their_mean_size": 3.7}, "r²SCAN-D4 against ωB97M-V": {"on_each_member's_sign": {"agree": 4, "disagree": 0}, "on_each_pair's_order": {"agree": 5, "disagree": 0, "too_close_to_tell": 1}, "mean_difference": 0.05, "mean_absolute_difference_as_percent_of_the_mean_size": 1.5, "mean_absolute_difference_in_changes_between_members_as_percent_of_their_mean_size": 14.6}, "B2GP-PLYP-D3(BJ) against ωB97M-V": {"on_each_member's_sign": {"agree": 4, "disagree": 0}, "on_each_pair's_order": {"agree": 5, "disagree": 0, "too_close_to_tell": 1}, "mean_difference": 0.0725, "mean_absolute_difference_as_percent_of_the_mean_size": 1.7, "mean_absolute_difference_in_changes_between_members_as_percent_of_their_mean_size": 11.2}, "CCSD(T) against ωB97M-V": {"on_each_member's_sign": {"agree": 4, "disagree": 0}, "on_each_pair's_order": {"agree": 5, "disagree": 0, "too_close_to_tell": 1}, "mean_difference": -0.11, "mean_absolute_difference_as_percent_of_the_mean_size": 2.6, "mean_absolute_difference_in_changes_between_members_as_percent_of_their_mean_size": 9.2}}}]}